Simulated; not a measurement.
{"formula": "CaLa2Rh2", "space_group": "P4/mbm", "property": "plasma frequency and Fermi velocity", "method": {"name": "r²SCAN", "program": "The DFT code and BoltzTraP2 26.3.1", "known_error": "In our tests on 28 metals, its plasma frequencies missed the measured ones by 13% in the median and were mostly too high, most of all in the magnets Fe and FeSn, at 1.7 and 2.6 times the measured."}, "notes": ["BoltzTraP2 interpolated the bands from 560 irreducible k-points. The sums over the Fermi surface are at 300 K, without spin–orbit coupling. The plasma frequency is Drude's, unscreened. All electrons are taken to have one mean free path λ, which isn't calculated. Correlations that make electrons heavier are left out."], "values": {"plasma_frequency_eV": 2.22, "rms_fermi_velocity_1e5_m_per_s": 3.09, "resistivity_times_mean_free_path_1e-16_ohm_m2": 34.9, "lowest_plasma_frequency_eV": 2.14, "highest_plasma_frequency_eV": 2.38, "resistivity_times_mean_free_path_along_best_axis_1e-16_ohm_m2": 27.6, "resistivity_times_mean_free_path_along_worst_axis_1e-16_ohm_m2": 40.1}, "structure": {"cell": {"a": 8.037, "c": 3.917}, "sites": [["Ca", "2a", 0, 0, 0], ["La", "4h", 0.1549, 0.6549, 0.5], ["Rh", "4g", 0.3555, 0.8555, 0]], "relaxed_in": "r²SCAN", "starting_structure": "a calculated one from the Alexandria database"}, "ground_state": {"method": "r²SCAN", "program": "dft", "energy_above_hull_meV_per_atom": 70, "magnetic_order": "none"}, "notes_on_the_results": {"notes": ["The plasma frequency is 2.14 eV in the ab plane and 2.38 along c, with a root mean square of 2.22. On their own k-mesh, these sums have 0.50 states per eV and atom at the Fermi level.", "The resistivity times λ is 40.1 × 10⁻¹⁶ Ω m² in the ab plane and 27.6 along c, with a harmonic mean of 34.9."]}, "run_times": {"this_property": ["r²SCAN single point with band energies (10 atoms, 180 k-points, bands at 42 k-points): 29 s on 4 vCPUs (AMD EPYC).", "r²SCAN single point with band energies, 6 runs (10 atoms, 180 k-points): from 11 s (bands at 96 k-points) to 27 s (bands at 560 k-points) on 16 vCPUs (AMD EPYC), summing to 1.7 min.", "BoltzTraP2, band interpolation and Boltzmann transport, 4 runs (10 atoms, 6 bands): from 2 s (42 irreducible k-points) to 5 s (560 irreducible k-points) on 4 vCPUs (AMD EPYC), summing to 13 s.", "Together these used 30 vCPU-minutes."]}}